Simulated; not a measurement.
{"formula": "La2Te4SO14", "space_group": "P-1", "property": "spin–orbit splittings at the band edges", "method": {"name": "r²SCAN with spin–orbit coupling", "program": "dft", "known_error": "In our tests on 11 semiconductors with no atom heavier than tellurium, r²SCAN's split-off energies were typically 5% under the measured ones (in Carrier and Wei, arXiv:cond-mat/0403409), while its gaps are usually too narrow, and its spin splittings have had only one test against measurement (Sakano et al., arXiv:1205.3005)."}, "notes": ["The bands, and so the gap, were made self-consistent with spin–orbit coupling, with no atom moved.", "The crystal has an inversion, which with time reversal keeps every level twofold, so no band's spins are split.", "Coordinates of k are in the reciprocal axes of the conventional cell.", "The remaining notes are on the crystal's structure and ground state.", "The gap in r²SCAN is typically 20 to 30% too narrow, by our tests."], "structure": {"cell": {"a": 7.059, "b": 9.604, "c": 10.232, "alpha": 89.78, "beta": 72.3, "gamma": 86.13}, "sites": [["La", "2i", 0.1376, 0.205, 0.4166], ["La", "2i", 0.2804, 0.9616, 0.7168], ["Te", "2i", 0.1324, 0.2468, 0.0397], ["Te", "2i", 0.2465, 0.8869, 0.2171], ["Te", "2i", 0.4273, 0.6443, 0.8706], ["Te", "2i", 0.4481, 0.6944, 0.4503], ["S", "2i", 0.0286, 0.4554, 0.7271], ["O", "2i", 0.0079, 0.9147, 0.3625], ["O", "2i", 0.0811, 0.6408, 0.1698], ["O", "2i", 0.0806, 0.1219, 0.1872], ["O", "2i", 0.0828, 0.3949, 0.5861], ["O", "2i", 0.1017, 0.4139, 0.2686], ["O", "2i", 0.2005, 0.1139, 0.9017], ["O", "2i", 0.2138, 0.7844, 0.5624], ["O", "2i", 0.2156, 0.7806, 0.9088], ["O", "2i", 0.2143, 0.4891, 0.7552], ["O", "2i", 0.3804, 0.726, 0.2835], ["O", "2i", 0.378, 0.0117, 0.2928], ["O", "2i", 0.3973, 0.1553, 0.5499], ["O", "2i", 0.4211, 0.2467, 0.0445], ["O", "2i", 0.4705, 0.2961, 0.3097]], "relaxed_in": "r²SCAN", "starting_structure": "a guess, made by putting other elements into another crystal's structure, and relaxing or resizing it with learned potentials"}, "values": {"r²SCAN_gap_without_the_coupling_eV": 3.89, "r²SCAN_gap_with_the_coupling_eV": 3.83, "valence_top_at": "zone-boundary point k = (0.5, 0, 0.5)", "conduction_bottom_at": "Γ", "valence_spin_splitting_meV": 0, "valence_spin_splitting_coefficient_α_eV_Å": 0, "conduction_spin_splitting_meV": 0, "conduction_spin_splitting_coefficient_α_eV_Å": 0}, "ground_state": {"method": "r²SCAN", "program": "dft", "energy_above_hull_meV_per_atom": 0, "magnetic_order": "none"}, "notes_on_the_results": {"notes": ["Without the coupling, neither edge is a threefold level that lies clear of the other bands, so no split-off energy is given."]}, "run_times": {"this_property": ["r²SCAN+SOC single point with band energies (42 atoms, 18 k-points, with a search for the band edges over many further k-points): 65 s on 16 vCPUs (AMD EPYC)."]}}